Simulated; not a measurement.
{"formula": "KNaAsSe3", "space_group": "Cmcm", "property": "electric field gradients and quadrupole couplings", "method": {"name": "r²SCAN+rVV10", "program": "dft", "known_error": "In our tests on 74 crystals, 83 quadrupole couplings of various elements lay typically 10% from the measured ones, and within 25% four times in five, though small ones can be far off."}, "notes": ["The gradients are for atoms at rest. Vzz is the tensor's principal value of largest size. A coupling is the size of eQVzz/h, for the isotope's tabulated quadrupole moment Q (Stone, IAEA, INDC(NDS)-0833, 2021). A site's number counts its element's sites in the structure's order."], "caution": "Some of these results are doubtful; see the notes after them.", "structure": {"cell": {"a": 4.488, "b": 13.49, "c": 11.232}, "sites": [["K", "4c", 0, 0.2634, 0.25], ["Na", "4a", 0, 0, 0], ["As", "4c", 0, 0.5424, 0.25], ["Se", "4c", 0, 0.9536, 0.25], ["Se", "8f", 0, 0.3576, 0.5819]], "relaxed_in": "r²SCAN+rVV10", "starting_structure": "a calculated one from the Alexandria database"}, "values": {"sites": {"K": {"Vzz_1e21_V_per_m2": -0.95, "asymmetry": 0.8, "isotope": "39K", "quadrupole_coupling_size_MHz": 1.39, "highest_NQR_line_MHz": 0.765}, "Na": {"Vzz_1e21_V_per_m2": -0.43, "asymmetry": 0.15, "isotope": "23Na", "quadrupole_coupling_size_MHz": 1.08, "highest_NQR_line_MHz": 0.541}, "As": {"Vzz_1e21_V_per_m2": 13.1, "asymmetry": 0.41, "Vzz_axis": "along a", "isotope": "75As", "quadrupole_coupling_size_MHz": 98.4, "highest_NQR_line_MHz": 50.6}, "Se1": {"Vzz_1e21_V_per_m2": 47.8, "asymmetry": 0.54}, "Se2": {"Vzz_1e21_V_per_m2": 50.3, "asymmetry": 0.04}}}, "ground_state": {"method": "r²SCAN+rVV10", "program": "dft", "energy_above_hull_meV_per_atom": 35, "magnetic_order": "none"}, "notes_on_the_results": {"notes": ["By Löwdin's projections, As's p orbital along the axis of Vzz holds 0.92 electrons, and the two across it 1.00 each on average. These counts move charge from anions to cations, so they compare only between sites with like neighbours, and to about 0.03 electron. In our tests an imbalance of under 0.2 electron followed the gradient poorly.", "At K, Na, Se1 and Se2, a coarser mesh of k-points may change the gradient by up to a quarter, or by 0.04 × 10²¹ V/m² where it is small."]}, "run_times": {"this_property": ["r²SCAN+rVV10 single point with electric field gradients, 2 runs (12 atoms): 30 s (576 k-points) and 32 s (288 k-points) on 16 vCPUs (Intel Xeon).", "r²SCAN+rVV10 single point (12 atoms, 288 k-points): 36 s on 16 vCPUs (Intel Xeon).", "Together these used 26 vCPU-minutes."]}}